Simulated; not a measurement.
{"formula": "Ti3O3N2", "space_group": "Cm", "property": "relaxed structure and formation energy", "method": {"name": "r²SCAN", "program": "dft", "known_error": "On oxides and halides in our tests, it missed measured formation enthalpies by 0.07 eV per atom and volumes by 1% on average. Its competing phases and elements may have used any of our builds. Put on one zero, their energies agreed within 0.13 meV per atom in nine of ten, but about one magnetic run in fifty ended in another state."}, "notes": ["A learned potential took the relaxation's first steps, and DFT finished it. No distortion of lower symmetry was looked for, except any that an order of spins or orbitals brings, so the crystal may be unstable against one.", "The hull is built from a list of measured and predicted phases of these elements, in the same method. Most of those were relaxed by a learned potential and then loosely by DFT, which in a few left the potential's cell as it was.", "In our tests the cohesive energies of 22 transition metals missed by 0.4 eV per atom on average, and a compound carries its elements' errors in proportion.", "A label such as Ti1 counts that element's sites, in the structure's order.", "The formation energy is relative to ω-Ti (lower in r²SCAN than its usual form), O₂ molecules and N₂ molecules.", "The relaxed crystal is itself among the listed phases, one from the Materials Project.", "The gap in r²SCAN is typically 20 to 30% too narrow, by our tests."], "structure": {"cell": {"a": 9.694, "b": 3.821, "c": 9.836, "beta": 90.53}, "sites": [["Ti", "2a", 0, 0, 0], ["Ti", "2a", 0.0014, 0, 0.3748], ["Ti", "2a", 0.0543, 0, 0.6832], ["Ti", "2a", 0.6549, 0, 0.1916], ["Ti", "2a", 0.7138, 0, 0.4907], ["Ti", "2a", 0.7195, 0, 0.8739], ["O", "2a", 0.5389, 0, 0.0047], ["O", "2a", 0.6077, 0, 0.6855], ["O", "2a", 0.807, 0, 0.0492], ["O", "2a", 0.8089, 0, 0.3159], ["O", "2a", 0.8961, 0, 0.8117], ["O", "2a", 0.9017, 0, 0.5518], ["N", "2a", 0.0918, 0, 0.1791], ["N", "2a", 0.1591, 0, 0.8622], ["N", "2a", 0.1647, 0, 0.5137], ["N", "2a", 0.5487, 0, 0.3611]], "relaxed_in": "r²SCAN", "before_relaxation": {"source": "a calculated one from the Alexandria database", "space_group": "Cm", "cell": {"a": 9.772, "b": 3.849, "c": 9.914, "beta": 90.55}, "sites": [["Ti", "2a", 0, 0, 0], ["Ti", "2a", 0.0014, 0, 0.3752], ["Ti", "2a", 0.0542, 0, 0.6833], ["Ti", "2a", 0.654, 0, 0.1915], ["Ti", "2a", 0.7132, 0, 0.4898], ["Ti", "2a", 0.7194, 0, 0.8739], ["O", "2a", 0.538, 0, 0.0047], ["O", "2a", 0.6073, 0, 0.6852], ["O", "2a", 0.8066, 0, 0.0491], ["O", "2a", 0.8085, 0, 0.3153], ["O", "2a", 0.8954, 0, 0.8108], ["O", "2a", 0.901, 0, 0.5515], ["N", "2a", 0.0912, 0, 0.179], ["N", "2a", 0.1584, 0, 0.8621], ["N", "2a", 0.1641, 0, 0.5132], ["N", "2a", 0.548, 0, 0.3607]]}}, "values": {"formation_energy_eV_per_atom": -2.607, "energy_above_hull_meV_per_atom": 10, "cohesive_energy_eV_per_atom": 6.63, "band_gap_eV": 1.96, "gap_is_direct": false, "least_direct_gap_eV": 2.08, "density_g_per_cm3": 4.0, "volume_Å3_per_atom": 11.38, "magnetic_order": "none", "dimensions_of_bonding": 3, "is_polar": true, "nearest_neighbours_Å": {"Ti–O": 1.82, "Ti–N": 1.97}, "neighbours": {"Ti1 and Ti3": "4 O at 1.94 to 2.10 Å and 2 N at 1.97 to 2.06 Å", "Ti2": "2 O at 1.95 and 2.00 Å and 4 N (2 at 1.97, 1 at 2.08 and 1 at 2.12 Å)", "Ti4 and Ti5": "3 O at 1.91 to 2.18 Å and 3 N at 1.97 to 2.04 Å", "Ti6": "4 O at 1.82 to 2.18 Å and 2 N at 2.00 Å [TiO₄N₂ octahedron, uneven bonds, angles 78 to 105°]", "O1 and O2": "4 Ti at 1.95 to 2.18 Å", "O3, O4 and O6": "3 Ti at 1.91 to 2.04 Å", "O5": "3 Ti (1 at 1.82, 1 at 2.00 and 1 at 2.10 Å)", "N1, N2 and N3": "4 Ti at 1.97 to 2.12 Å", "N4": "4 Ti (3 at 1.97 and 1 at 2.04 Å)"}, "shortest_distances_of_other_pairs_Å": {"Ti–Ti": 2.98}, "lowest_mixture_of_other_formulas": [{"formula": "TiO2", "space_group": "I4_1/amd", "share_of_atoms": 0.562, "formation_energy_eV_per_atom": -3.326, "structure_is_from": "the Materials Project"}, {"formula": "Ti8N9", "space_group": "P-1", "share_of_atoms": 0.398, "formation_energy_eV_per_atom": -1.872, "structure_is_from": "our own calculations"}, {"formula": "N2", "space_group": "Pa-3", "share_of_atoms": 0.039, "formation_energy_eV_per_atom": -0.016, "structure_is_from": "the Materials Project"}], "energy_above_that_mixture_meV_per_atom": 10}, "notes_on_the_results": {"notes": ["Through their 4 O and 2 N, Ti1, Ti3 and Ti6 each share edges with 6 Ti, and corners with 4 Ti (Ti–N/O–Ti 121 to 160°). Through its 2 O and 4 N, Ti2 shares edges with 6 Ti, and corners with 4 Ti (Ti–N/O–Ti 129 to 158°). Through their 3 O and 3 N, Ti4 and Ti5 each share edges with 6 Ti, and corners with 4 Ti (Ti–O/N–Ti 121 to 158°).", "The TiO₂ in the mixture lies 14 meV per atom below its usual form, which is in space group P4_2/mnm (COD 9001681).", "Another structure of this formula, one from the Materials Project in space group Cmcm, lies 4 meV per atom above the crystal, which counts as a tie, and has nearly the same volume.", "No moments survive from a start with parallel spins.", "The band gap is indirect, from Γ to the zone-boundary point k = (1, 0, 0). The least direct gap lies at a point near k = (0.32, 0, 0.02). Here k is in the reciprocal axes of the conventional cell."]}, "run_times": {"relaxation_and_ground_state": ["The learned potential PET-MAD, first guess at the structure, which DFT may not use (16 atoms): 14 s on 4 vCPUs (AMD EPYC).", "r²SCAN single point (16 atoms, 48 k-points, spin-polarised): 20 s on 4 vCPUs (AMD EPYC).", "r²SCAN single point (16 atoms, 240 k-points): 15 s on 16 vCPUs (AMD EPYC).", "r²SCAN relaxation (16 atoms, 48 k-points, 8 steps): 9 s on 16 vCPUs (AMD EPYC).", "r²SCAN single point with band energies (16 atoms, 48 k-points, bands at 111 k-points): 11 s on 16 vCPUs (AMD EPYC).", "r²SCAN single point with band energies (16 atoms, 48 k-points, bands at 29 k-points): 14 s on 4 vCPUs (AMD EPYC).", "Together these used 13 vCPU-minutes."]}}